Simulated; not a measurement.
{"formula": "GdPdBi", "space_group": "F-43m", "property": "the elastic constants, and the bulk, shear and Young's moduli", "method": {"name": "small strains, starting from the crystal as relaxed in LDA", "program": "our DFT code", "run_in": "LDA", "as_run": ["Our DFT code strained the relaxed crystal, in LDA."], "in_general": "The cell is strained slightly along each independent direction, its atoms are relaxed, and the elastic constants are read from the stresses, in the ground state's own method and magnetic order. The moduli are Hill's means for a dense polycrystal at 0 K. They say how a perfect crystal gives at first, and nothing of when it yields or breaks. Our DFT code, VASP or ABINIT gives the forces and stresses, and our own scripts fit the constants to them. Outside our DFT code they also relax the atoms, and they correct VASP's stress for its cutoff."}, "notes": ["Our DFT code strained the relaxed crystal, in LDA."], "values": {"bulk_modulus_in_GPa": 94, "shear_modulus_in_GPa": 43, "Young's_modulus_in_GPa": 111}, "structure": {"cell": {"a": 6.598}, "sites": [["Gd", "4a", 0, 0, 0], ["Pd", "4c", 0.25, 0.25, 0.25], ["Bi", "4b", 0.5, 0.5, 0.5]], "relaxed_in": "LDA", "starting_structure": "a calculated one from the Materials Project"}, "notes_on_the_results": {"notes": ["Elastic constants in GPa (atoms relaxed under strains of about 1%, averaged over magnetic domains): C₁₁ = 153, C₁₂ = 65.0, C₄₄ = 42.1.", "A polycrystal, by Hill's mean: bulk modulus 94.2 GPa, shear modulus 42.8 GPa, Young's modulus 111 GPa, Poisson's ratio 0.30."]}, "run_times": {"this_calculation": ["Our DFT code, LDA relaxation in a fixed cell for the elastic constants, 5 runs (6 atoms, 15×15×15 k-mesh, spin-polarised): from 34 s (1 step) to 5.1 min (3 steps) on 16 vCPUs, summing to 15 min."]}}